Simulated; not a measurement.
{"what": "The passage of one Al atom through graphene with a four-atom hole (one C and its three neighbours).", "series": ["Metals through graphene with a four-atom hole (one C and its three neighbours) (the metal changes)", "Al through openings in graphene (the opening changes)"], "method": "Plane-wave PAW DFT in our DFT code, with a smooth cutoff about 390 eV, Gaussian smearing of 0.05 eV, a dipole correction and a search for lower electronic states at each minimum and top. Structures, and every value that names no other method, are from r²SCAN+rVV10 on a shifted 2×2 k-mesh, at its own lattice constant. The values of HSE06+rVV10, rev-vdW-DF2, RPBE are single points at those structures, and not their own minima or saddles. HSE06's rVV10 has our DFT code's own fitted damping. RPBE has no dispersion. Each value under energies includes the change that r²SCAN+rVV10 gave on a shifted 4×4 k-mesh. The periodic cell is neutral, with one guest, and the sheet free-standing, with no substrate, metal film or field. Energies are static, with no zero-point or thermal terms, and with collinear spin and no spin–orbit coupling.", "search": "The learned potential PET-MAD-S 1.6 proposed the structures: it dropped the atom on up to ten spots of each face (or of one, where they're alike) and put it at 16 random places in the sheet, all within 3.0 Å of the defect's middle, and relaxed 6 ways through, of which 1 had its minima relaxed in DFT. The minima and tops given here were then relaxed in r²SCAN+rVV10, with every atom free and the cell fixed, the tops by a climbing elastic band. The atom was also dropped into the widest channel in r²SCAN+rVV10 itself. The path is the lowest over all those hops, which may be joined through copies by symmetry. Hops that looked far lower than the highest weren't climbed. No path was tried on which the atom stays behind in place of one of the sheet's, so a lower route may exist.", "lab_check": "The barriers are unchecked, as we found no measured one for a metal's passage through a known opening. Against related measurements, mostly on supported sheets or bulk crystals, r²SCAN+rVV10 missed two of our marks. Taking a top under the free atom's energy plus 0.3 eV as passable, it gave 4 of 5 reported outcomes (3 of them inferred with DFT's help), but not the only one that was blocked, Au at bilayer silica. For K on graphene it gave a binding 46% (0.46 eV) stronger, and a height just over 7% lower, than those on graphite, against marks of 25% and 7%. It met our marks on 6 bond lengths in graphene's holes (1.2% off on average; 4 are EXAFS fits of N-doped carbon powders) and on adatoms' sites and magnetism (5 of 6 right, but not Co's site).", "known_errors": "The search can miss a lower path or minimum. A second one, with other random starts and twice the effort, moved 5 of 58 random cases' barriers by over 0.1 eV: one down by 0.4 eV (53%), and four up by 8 to 14%. Another learned potential led DFT to a barrier over 0.1 eV lower in 2 of 27 (by 4 to 5%), and to such a deeper minimum in 1 of 28 (by 7% of its binding). Cells about twice as large moved 10 barriers by 0.05 eV on average (1.5% of their mean, but 45% of the smallest), and their binding energies by up to 7%, though the cases that depend most on the k-mesh weren't among them. In 4 cases VASP, on the same structures, differed by up to 0.02 eV in the barrier (at most 8%) and up to 0.13 eV in the binding energy (29% of that one).", "definitions": "A minimum counts if the guest has pulled none of the sheet's atoms from its place and lies within 3.8 Å of the defect's axis, or else only where no other was found. A landing is the lowest such one that an atom dropped from that side relaxed into, which can lie within the sheet, or at which the proposed paths stopped at over 0.5 Å from the middle on that side, if the way from there has the same top. A barrier is the path's top over that landing, so it leaves out the energy to get away again afterwards. The binding energy is the free atom's and the empty sheet's, less that of the deepest minimum that counts, which needn't lie on the path. A height is over the sheet's middle plane, as that lies about the atom. The solid metal is fcc Al.", "empty_sheet": {"cell": "C68", "unstrained_lattice_constant_A": 2.455, "faces_are_alike": true, "widest_straight_channel_radius_to_the_nuclei_A": 2.25, "buckling_A": 0.0, "cell_moment_muB": {"r²SCAN+rVV10": 1.0, "HSE06+rVV10": 1.0, "rev-vdW-DF2": 0.0, "RPBE": 0.0}, "about_the_moments": "On the finer k-mesh r²SCAN+rVV10 gives the cell 1.23 μB, so these moments, and the splitting of any levels, come partly from the coarser one.", "work_function_of_the_upper_face_eV": 4.83, "about": "This is the lowest form that was found from starts near the plain cut. One whose atoms have hopped to other sites could be lower.", "largest_move_as_the_opening_relaxed_A": 0.43}, "free_atom_moment_muB": {"r²SCAN+rVV10": 1.0, "HSE06+rVV10": 1.0, "rev-vdW-DF2": 1.0, "RPBE": 1.0}, "outcome": "In r²SCAN+rVV10 the opening holds the atom 1.7 eV more tightly than the perfect sheet does, so getting away costs more than passing.", "energies": {"barrier_from_above_eV": {"r²SCAN+rVV10": 0.69, "HSE06+rVV10": 0.98, "rev-vdW-DF2": 0.86, "RPBE": 1.0}, "binding_energy_eV": {"r²SCAN+rVV10": 2.77, "HSE06+rVV10": 2.77, "rev-vdW-DF2": 1.77, "RPBE": 1.0}, "top_over_the_free_atom_eV": {"r²SCAN+rVV10": -2.01, "HSE06+rVV10": -1.92, "rev-vdW-DF2": -1.81, "RPBE": -1.23}, "top_over_the_deepest_minimum_eV": {"r²SCAN+rVV10": 0.76, "HSE06+rVV10": 0.85, "rev-vdW-DF2": -0.03}, "deepest_minimum_over_the_solid_metal_eV": {"r²SCAN+rVV10": 0.96}, "top_over_the_solid_metal_eV": {"r²SCAN+rVV10": 1.72}, "deepest_minimum_over_an_adatom_on_the_perfect_sheet_eV": {"r²SCAN+rVV10": -1.7, "HSE06+rVV10": -1.63, "rev-vdW-DF2": -0.63, "RPBE": -0.35}, "top_over_an_adatom_on_the_perfect_sheet_eV": {"r²SCAN+rVV10": -0.94, "HSE06+rVV10": -0.78, "rev-vdW-DF2": -0.66, "RPBE": -0.58}}, "rates": {"about": "log₁₀ of the passages a second of an atom at the upper landing, by Arrhenius's law with an assumed, and not calculated, attempt frequency of 10¹³ per second. It leaves out getting away on the far side, and the atom's leaving by easier ways.", "at_100_C": {"r²SCAN+rVV10": 3.7, "HSE06+rVV10": -0.2, "rev-vdW-DF2": 1.4, "RPBE": -0.5, "spread_in_decades": 4.2}, "at_400_C": {"r²SCAN+rVV10": 7.8, "HSE06+rVV10": 5.7, "rev-vdW-DF2": 6.6, "RPBE": 5.5, "spread_in_decades": 2.3}}, "landing_from_above": {"height_A": 2.07, "nearest_neighbours_A": {"C": [2.35, 2.37, 2.46, 2.48, 2.52]}, "guest_hirshfeld_moment_muB": 0.0, "guest_bader_charge_e": 0.83, "largest_move_of_a_sheet_atom_A": 0.03, "cell_moment_muB": {"r²SCAN+rVV10": 0.0, "HSE06+rVV10": 0.0, "rev-vdW-DF2": 0.0, "RPBE": 0.0}, "work_function_of_the_upper_face_eV": 4.83}, "deepest_minimum": {"height_A": 0.1, "nearest_neighbours_A": {"C": [1.85, 2.02, 2.13]}, "guest_hirshfeld_moment_muB": 0.03, "guest_bader_charge_e": 2.2, "sheet_bonds_opened": ["C–C from 1.74 to 2.78 Å", "C–C from 1.73 to 2.65 Å"], "largest_move_of_a_sheet_atom_A": 1.03, "cell_moment_muB": {"r²SCAN+rVV10": 3.0, "HSE06+rVV10": 3.0, "rev-vdW-DF2": 2.01, "RPBE": 2.13}, "work_function_of_the_upper_face_eV": 4.48}, "top_of_the_path": {"height_A": 1.82, "nearest_neighbours_A": {"C": [2.08, 2.08]}, "guest_hirshfeld_moment_muB": 0.18, "guest_bader_charge_e": 1.06, "sheet_bonds_opened": ["C–C from 1.74 to 2.29 Å"], "largest_move_of_a_sheet_atom_A": 0.38, "cell_moment_muB": {"r²SCAN+rVV10": 1.0, "HSE06+rVV10": 1.0, "rev-vdW-DF2": 0.7, "RPBE": 0.85}, "work_function_of_the_upper_face_eV": 4.65, "energy_of_bending_the_sheet_alone_eV": 0.92}, "path": {"about": "From above to below, in r²SCAN+rVV10, without the finer mesh. Energies count from the landing from above, and the images' include the smearing's entropy.", "steps": [{"minimum_eV": 0.0, "height_A": 2.07, "nearest_neighbours_A": {"C": [2.35, 2.37, 2.46, 2.48, 2.52]}}, {"hop": "climbed", "top_eV": 0.25, "images_height_A": [2.07, 2.11, 2.14, 2.12, 1.99], "images_eV": [-0.02, 0.06, 0.24, 0.25, 0.21], "images_cell_moment_muB": [0, 0, 0, 0, 0]}, {"minimum_eV": 0.21, "height_A": 1.99, "nearest_neighbours_A": {"C": [2.32, 2.39, 2.43]}}, {"hop": "climbed", "top_eV": 0.66, "images_height_A": [1.99, 2.11, 2.11, 1.82, 1.22, 1.03, 0.02, 0.13, 0.08], "images_eV": [0.21, 0.25, 0.11, 0.66, 0.27, 0.34, 0.54, 0.03, 0.14], "images_cell_moment_muB": [0.0, 0.0, 0.0, 1.0, 0.0, 0.0, 1.0, 1.0, 0.0], "its_dips_relaxed": [{"minimum_eV": 0.0, "height_A": 2.07, "nearest_neighbours_A": {"C": [2.35, 2.37, 2.47, 2.48, 2.53]}}, {"minimum_eV": 0.26, "height_A": 1.2, "nearest_neighbours_A": {"C": [1.9, 1.9]}}]}, {"minimum_eV": 0.14, "height_A": 0.08, "nearest_neighbours_A": {"C": [2.01, 2.02]}}, {"hop": "climbed", "top_eV": 0.66, "images_height_A": [0.08, 0.08, -0.05, 0.03, 0.01, -1.05, -1.82, -2.11, -1.99], "images_eV": [0.14, -0.08, -0.05, 0.04, 0.54, 0.32, 0.66, 0.19, 0.21], "images_cell_moment_muB": [0.0, 3.0, 3.0, 3.0, 1.0, 0.0, 1.0, 0.0, 0.0], "its_dips_relaxed": [{"minimum_eV": -0.1, "height_A": 0.1, "nearest_neighbours_A": {"C": [1.85, 2.02, 2.13]}}, {"minimum_eV": 0.26, "height_A": -1.2, "nearest_neighbours_A": {"C": [1.89, 1.9]}}]}, {"minimum_eV": 0.21, "height_A": -1.99, "nearest_neighbours_A": {"C": [2.32, 2.39, 2.43]}}, {"hop": "a copy of another by symmetry", "top_eV": 0.25, "images_height_A": [-1.99, -2.12, -2.14, -2.11, -2.07], "images_eV": [0.21, 0.25, 0.24, 0.06, -0.02], "images_cell_moment_muB": [0, 0, 0, 0, 0]}, {"minimum_eV": 0.0, "height_A": -2.07, "nearest_neighbours_A": {"C": [2.35, 2.37, 2.46, 2.48, 2.52]}}], "crosses_this_far_from_the_axis_A": 0.8}, "structures": {"about": "Cartesian positions in Å, from r²SCAN+rVV10, of the guest and of 24 of the sheet's atoms about its way.", "cell": [[14.728, 0.0, 0.0], [-7.364, 12.755, 0.0], [0.0, 0.0, 14.0]], "empty": ["C -0.87 2.08 0.00", "C -2.41 4.20 0.00", "C -1.16 3.49 0.00", "C 1.37 -1.79 0.00", "C 2.44 -2.75 0.00", "C 2.23 -0.29 0.00", "C 3.61 -0.74 0.00", "C 0.87 2.08 0.00", "C 2.08 1.20 0.00", "C 0.00 4.28 0.00", "C 1.16 3.49 0.00", "C 3.71 -2.14 0.00", "C 3.50 2.02 0.00", "C 2.41 4.20 0.00", "C 3.61 3.46 0.00", "C -3.61 -0.74 0.00", "C -3.71 -2.14 0.00", "C -2.44 -2.76 0.00", "C -2.24 -0.28 0.00", "C -3.50 2.02 0.00", "C -2.09 1.21 0.00", "C -3.61 3.47 0.00", "C -1.37 -1.79 0.00", "C 0.00 -2.41 0.00"], "landing_from_above": ["Al -0.02 2.83 2.08", "C -0.85 2.07 0.01", "C -2.41 4.21 0.01", "C -1.16 3.50 0.00", "C 1.37 -1.80 0.00", "C 2.44 -2.75 0.00", "C 2.25 -0.28 0.00", "C 3.62 -0.74 -0.01", "C 0.85 2.07 0.00", "C 2.11 1.19 0.00", "C 0.00 4.29 0.01", "C 1.16 3.50 0.00", "C 3.71 -2.14 -0.01", "C 3.49 2.01 0.00", "C 2.42 4.21 0.01", "C 3.61 3.47 0.01", "C -3.62 -0.74 -0.01", "C -3.71 -2.14 -0.01", "C -2.45 -2.75 0.00", "C -2.24 -0.29 0.00", "C -3.49 2.01 0.00", "C -2.10 1.18 0.00", "C -3.61 3.46 0.01", "C -1.37 -1.78 0.00", "C 0.00 -2.40 0.00"], "deepest_minimum": ["Al 0.43 0.77 0.31", "C -1.16 1.94 -0.12", "C -2.40 4.16 -0.07", "C -1.16 3.39 0.02", "C 1.16 -2.11 -0.10", "C 2.39 -2.78 -0.05", "C 2.46 0.13 0.42", "C 3.62 -0.65 0.19", "C 1.42 2.24 0.86", "C 2.60 1.53 0.61", "C 0.03 4.19 0.25", "C 1.31 3.58 0.53", "C 3.63 -2.08 0.04", "C 3.80 2.20 0.34", "C 2.52 4.30 0.33", "C 3.76 3.61 0.28", "C -3.71 -0.78 -0.18", "C -3.79 -2.18 -0.15", "C -2.52 -2.80 -0.16", "C -2.43 -0.25 -0.21", "C -3.63 2.01 -0.19", "C -2.37 1.22 -0.20", "C -3.63 3.45 -0.16", "C -1.42 -1.95 -0.18", "C -0.12 -2.65 -0.16"], "top_of_the_path": ["Al 0.00 1.60 1.93", "C -1.15 2.08 0.25", "C -2.44 4.22 0.04", "C -1.21 3.50 0.10", "C 1.38 -1.79 0.00", "C 2.45 -2.74 -0.01", "C 2.33 -0.26 0.00", "C 3.66 -0.75 -0.04", "C 1.15 2.08 0.26", "C 2.28 1.21 0.02", "C 0.00 4.24 0.08", "C 1.21 3.50 0.10", "C 3.73 -2.15 -0.03", "C 3.59 2.02 -0.01", "C 2.44 4.22 0.04", "C 3.65 3.48 0.02", "C -3.66 -0.75 -0.03", "C -3.73 -2.15 -0.03", "C -2.45 -2.74 -0.01", "C -2.32 -0.27 0.00", "C -3.59 2.02 -0.01", "C -2.28 1.21 0.03", "C -3.65 3.48 0.02", "C -1.38 -1.79 0.00", "C 0.00 -2.39 0.00"]}, "run_times": ["relaxation with r²SCAN+rVV10 in our DFT code (2 atoms): 4 s on 8 vCPUs (AMD EPYC).", "starting structures, relaxed by the learned potential PET-MAD-S 1.6 (68 atoms): 57 s on 4 vCPUs (AMD EPYC).", "r²SCAN+rVV10 relaxations in our DFT code, with searches for lower electronic states, 29 runs (68 to 69 atoms): 73 to 397 s each on 16 vCPUs (AMD EPYC, Intel Xeon).", "a search for resting places and paths, by the learned potential PET-MAD-S 1.6 (69 atoms): 743 s on 8 vCPUs (AMD EPYC).", "r²SCAN+rVV10 climbing elastic band in our DFT code, with a search for lower electronic states at its top, 5 runs (69 atoms): 272 to 2,438 s each on 16 vCPUs (AMD EPYC).", "single points in our DFT code, with searches for lower electronic states, by r²SCAN+rVV10, rev-vdW-DF2, RPBE, 5 runs (1 to 69 atoms): 145 to 610 s each on 16 vCPUs (AMD EPYC, Intel Xeon).", "HSE06+rVV10 single point in our DFT code, started from r²SCAN+rVV10's, with searches for lower electronic states, 5 runs (1 to 69 atoms): 21 to 44 s each on one H200.", "single points in our DFT code, with searches for lower electronic states, by r²SCAN+rVV10 (68 atoms): 105 s on 16 vCPUs (AMD EPYC).", "r²SCAN+rVV10 relaxation of the solid metal in our DFT code (1 atoms): 6 s on 8 vCPUs (AMD EPYC)."]}